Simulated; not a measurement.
{"material": "amorphous SiO₂/largely crystalline HfO₂ with an oxide layer of 50% W and 50% Yb, at 10.9×10¹⁴ cations/cm²", "family": "thinner and thicker dipole layers between amorphous silica and largely crystalline hafnia", "design": {"dopant": "Yb", "codopant": "W", "share": 50, "cations": 12}, "added_cations_1e14_per_cm2": {"W": 5.44, "Yb": 5.44}, "method": "Learned potentials made this structure. NEP89 quenched the two films, and PET-MAD relaxed them, and then, with every mass set to 25 u, melted the middle of the stack at 5000 K, held it at 3200 K for 4.5 ps, cooled it to 1400 K in 9 ps and then to 100 K, and relaxed it. r²SCAN in VASP at 420 eV (PAW, Γ point, dipole correction) then relaxed it for up to 12 steps, towards 0.12 eV/Å. Atoms tagged 0 stayed where the potentials put them, and those tagged 2 moved as one body. A threshold shift is the vacuum step of a blank, which is the same stack with a layer of HfO₂, less this stack's. The learned potential is poor for open 4f shells, so it melted Lu in place of Yb, and only the DFT relaxation tells the two apart. There Yb is trivalent, with its 4f electrons held in the core, so their levels are left out of the gap. Our DFT code has no PAW file of Eu, Gd or Yb with 4f in the core, so VASP calculated these cells. The undoped ones are our DFT code's. The blank's layer has as many cations as this one. What HSE06 adds to the blank is taken from a blank with eight. No cell was tested for whether bonds still join the silica to the hafnia.", "check_against_measurements": "At this dose the method failed its check. With La, Al and Y, mean shifts from the blank were 0.37 V off, where predicting no shift gives 0.29, though the three came out in the measured order. From the stack with no layer, which wasn't the check's zero, they were 0.20 V off. The measured values were interpolated or scaled from other doses, and the other elements and quantities are unchecked at this one. No measured shift was compared for W. No measured shift was compared for Yb.", "limits": "There is no silicon channel, gate metal or fixed charge, and the layer was put at the interface by hand. The potentials have no explicit long-range electrostatics. PET-MAD's energies favour large dipoles more than r²SCAN's do, so it probably exaggerates differences between layers. The slab's free faces can set its gap. The melt's height is fixed by an assumed volume for each oxide, which the added thickness mostly repeats.", "note": "This is one small glass. Its step scatters from glass to glass by 0.6 to 1.2 V, depending on the layer, so only the mean of many is a prediction. A state's shares are of its weight inside VASP's PAW spheres, and another division would give other shares.", "zero_of_the_shifts": "The blank only adds HfO₂ to HfO₂, which should shift nothing, yet its vacuum step lies 0.41 ± 0.05 V from that of the stack with no layer, for an unknown cause. So the zero of these shifts is unsure by about that much, and those from the blank were mostly more negative than the measured ones. This layer's mean shift is negative from the blank and positive from the stack with no layer, so the calculation doesn't show which way it moves a threshold.", "threshold_shift_of_all_cells_V": {"mean": -0.281, "standard_error": 0.092, "cells": 128, "mean_from_the_stack_with_no_layer": 0.129}, "r2SCAN": {"vacuum_step_hafnia_less_silica_eV": -1.087, "slab_gap_eV": 2.934, "highest_filled_state_shares": {"O": 0.86, "Si": 0.0, "Hf": 0.02, "Yb": 0.09, "W": 0.03}, "lowest_empty_state_shares": {"O": 0.21, "Si": 0.01, "Hf": 0.02, "Yb": 0.04, "W": 0.72}, "threshold_shift_V": -0.829, "largest_force_left_eV_per_angstrom": 0.149, "dopants": {"W": {"effective_coordination_number": 4.72, "oxygen_bond_angstrom": 1.857, "share_of_its_oxygens_on_Si": 0.15, "share_of_its_oxygens_on_Hf": 0.37}, "Yb": {"effective_coordination_number": 4.96, "oxygen_bond_angstrom": 2.17, "share_of_its_oxygens_on_Si": 0.15, "share_of_its_oxygens_on_Hf": 0.46}}, "Si_O_Si_bridges": 44, "oxygens_on_one_Si": 8, "O_O_bonds": 0}, "structure_from_the_learned_potentials": {"cell_angstrom": [10.5, 10.5, 32.0], "elements": "O Si Si Si O O O Si O O O Si Si O Si O Si Si Si O Si O O Si O O O Si Si O O O O O Si O O Si O O Si O O O O Si O O Si O O O O Si O Si O O O Si Si O O Si O O O O O O O O O O O O O O O Hf O O O Hf O O O Hf O O Hf O Hf O O O O Hf O O O Hf O O Hf O O Hf Hf Hf O O O Hf O Hf O O O O O Hf Hf Hf Hf O O O Hf Hf O O Hf O O O Hf Hf Hf O Hf O O O Yb O O O O O O O O O Yb O W O O O O O O Yb Yb O W W Yb O O O W O W W O O O O O Yb O", "tags": "001111000001101110010001101001100011101001111100110101001111100011011110122121111112121212212111211222211221211221212212121221111222122211212221111111111111111111111111111111111111111", "positions_angstrom": [[3.377, 3.662, 6.102], [4.443, 4.417, 7.086], [6.941, 6.318, 9.296], [3.676, 2.262, 11.526], [7.128, 7.076, 13.048], [1.125, 5.808, 11.831], [4.053, 10.207, 8.551], [3.452, 9.07, 7.548], [10.32, 10.194, 5.916], [0.429, 7.787, 7.199], [9.6, 4.135, 7.414], [3.475, 8.827, 12.461], [4.665, 10.273, 10.053], [0.727, 4.237, 5.458], [3.943, 5.375, 14.88], [3.78, 0.966, 10.632], [0.736, 7.359, 11.555], [1.226, 7.245, 8.547], [0.24, 4.218, 8.532], [3.531, 5.927, 13.417], [5.361, 7.169, 7.03], [0.87, 9.965, 8.371], [9.397, 2.346, 5.425], [8.153, 7.664, 11.878], [0.64, 1.212, 10.319], [4.699, 8.564, 6.644], [5.88, 1.391, 16.85], [9.644, 3.925, 5.827], [10.428, 0.563, 9.046], [2.039, 8.088, 12.234], [8.982, 10.471, 9.64], [4.219, 6.012, 6.963], [7.773, 5.666, 8.058], [6.551, 6.678, 6.038], [0.698, 3.453, 13.785], [4.878, 3.234, 11.058], [10.358, 3.684, 9.993], [0.819, 9.331, 6.871], [1.132, 2.216, 14.759], [2.749, 7.837, 8.386], [1.814, 3.294, 6.305], [7.883, 6.958, 10.437], [2.262, 3.002, 11.075], [7.077, 9.549, 17.776], [4.804, 4.076, 15.284], [2.569, 5.233, 12.278], [6.019, 4.172, 6.693], [0.948, 5.666, 8.644], [7.781, 0.067, 10.772], [6.279, 10.472, 10.071], [9.992, 1.498, 7.792], [9.753, 7.542, 12.215], [1.41, 1.772, 5.895], [4.594, 4.486, 10.097], [2.364, 9.515, 6.42], [7.235, 5.285, 6.548], [10.396, 6.022, 21.304], [2.118, 4.074, 13.342], [0.664, 7.767, 9.995], [0.67, 2.678, 10.974], [5.949, 7.545, 14.089], [4.112, 3.984, 8.611], [5.928, 7.349, 8.558], [10.37, 1.303, 6.211], [6.008, 5.236, 10.024], [0.006, 2.811, 12.446], [1.483, 3.366, 7.903], [7.85, 9.242, 11.789], [4.172, 9.047, 11.016], [7.982, 1.232, 11.83], [3.478, 5.358, 10.92], [8.346, 4.826, 5.432], [6.972, 7.026, 20.744], [3.427, 5.355, 24.758], [10.426, 0.104, 24.754], [8.765, 9.074, 22.412], [6.926, 7.882, 24.567], [4.791, 7.005, 18.189], [10.2, 1.206, 20.797], [3.624, 7.922, 22.434], [5.352, 0.976, 19.188], [9.634, 9.937, 18.607], [5.213, 1.71, 22.674], [10.427, 3.881, 26.143], [3.498, 4.632, 21.965], [8.675, 2.587, 26.515], [8.529, 6.635, 22.922], [1.676, 1.218, 25.037], [8.323, 2.423, 14.842], [5.176, 7.84, 26.523], [3.427, 3.88, 26.14], [3.421, 1.634, 20.754], [5.178, 1.217, 25.037], [8.26, 2.208, 17.747], [1.757, 6.862, 22.917], [8.594, 1.333, 22.921], [3.425, 2.629, 24.554], [7.074, 2.681, 22.396], [1.292, 3.517, 21.564], [1.68, 5.028, 26.574], [3.426, 0.102, 24.751], [8.677, 6.473, 25.054], [1.676, 2.587, 26.508], [4.634, 8.973, 19.899], [9.068, 10.08, 20.647], [8.677, 10.284, 26.571], [10.427, 5.357, 24.762], [6.904, 8.161, 22.459], [10.426, 9.137, 26.15], [3.215, 2.763, 22.374], [3.083, 9.76, 21.84], [5.177, 2.586, 26.509], [10.419, 2.632, 24.556], [10.335, 7.684, 22.428], [5.177, 5.026, 26.573], [10.344, 2.404, 22.428], [10.418, 7.884, 24.568], [8.674, 7.841, 26.529], [1.645, 1.424, 22.936], [6.925, 2.63, 24.555], [1.151, 8.24, 17.562], [8.676, 1.22, 25.04], [8.254, 5.388, 21.234], [5.179, 6.469, 25.051], [6.928, 3.879, 26.142], [5.243, 6.841, 22.938], [5.971, 3.741, 18.48], [0.339, 9.077, 21.055], [4.864, 0.109, 21.107], [3.427, 9.136, 26.146], [6.929, 5.356, 24.759], [1.678, 10.282, 26.568], [9.212, 3.472, 16.164], [5.176, 10.282, 26.569], [1.674, 7.841, 26.521], [8.678, 5.028, 26.575], [6.284, 8.132, 19.184], [1.875, 5.454, 21.141], [6.927, 9.135, 26.149], [3.123, 3.203, 17.649], [1.677, 6.47, 25.051], [6.928, 0.102, 24.754], [3.424, 7.88, 24.566], [5.332, 9.358, 22.657], [8.632, 0.695, 13.792], [4.583, 9.578, 16.67], [2.858, 7.174, 20.656], [0.567, 3.125, 17.247], [1.259, 10.067, 15.95], [3.825, 1.996, 13.072], [1.986, 5.155, 19.044], [8.696, 4.848, 19.306], [4.723, 8.24, 13.33], [7.25, 6.811, 17.957], [5.903, 5.47, 17.108], [9.233, 7.721, 16.686], [1.823, 4.398, 17.422], [2.992, 10.03, 13.45], [6.592, 4.39, 21.646], [2.486, 10.262, 18.813], [10.301, 4.38, 14.703], [0.097, 5.548, 17.315], [9.235, 10.178, 15.774], [5.067, 2.06, 14.71], [3.681, 1.051, 17.716], [7.022, 9.658, 20.627], [10.172, 9.195, 17.042], [1.798, 0.469, 14.535], [1.69, 0.286, 20.677], [0.355, 0.16, 13.515], [2.737, 5.407, 16.042], [3.35, 1.178, 15.579], [6.237, 9.97, 16.246], [7.997, 4.926, 16.637], [9.053, 6.19, 18.091], [6.727, 2.167, 18.658], [9.401, 7.379, 19.318], [8.933, 3.806, 22.305], [7.358, 2.008, 20.376], [5.219, 6.456, 15.135], [6.671, 8.435, 15.245], [2.987, 8.101, 18.729], [6.495, 0.377, 14.608]]}, "structure_after_r2SCAN": {"cell_angstrom": [10.5, 10.5, 32.0], "elements": "O Si Si Si O O O Si O O O Si Si O Si O Si Si Si O Si O O Si O O O Si Si O O O O O Si O O Si O O Si O O O O Si O O Si O O O O Si O Si O O O Si Si O O Si O O O O O O O O O O O O O O O Hf O O O Hf O O O Hf O O Hf O Hf O O O O Hf O O O Hf O O Hf O O Hf Hf Hf O O O Hf O Hf O O O O O Hf Hf Hf Hf O O O Hf Hf O O Hf O O O Hf Hf Hf O Hf O O O Yb O O O O O O O O O Yb O W O O O O O O Yb Yb O W W Yb O O O W O W W O O O O O Yb O", "tags": "001111000001101110010001101001100011101001111100110101001111100011011110122121111112121212212111211222211221211221212212121221111222122211212221111111111111111111111111111111111111111", "positions_angstrom": [[3.377, 3.662, 6.102], [4.443, 4.417, 7.086], [6.972, 6.332, 9.298], [3.598, 2.302, 11.477], [7.387, 7.08, 13.013], [1.2, 5.992, 11.845], [4.053, 10.207, 8.551], [3.452, 9.07, 7.548], [10.32, 10.194, 5.916], [0.429, 7.787, 7.199], [9.6, 4.135, 7.414], [3.699, 8.859, 12.396], [4.749, 10.342, 9.996], [0.727, 4.237, 5.458], [4.195, 5.587, 14.72], [3.88, 1.032, 10.599], [0.842, 7.543, 11.538], [1.226, 7.245, 8.547], [0.24, 4.218, 8.532], [3.652, 6.159, 13.308], [5.361, 7.169, 7.03], [0.87, 9.965, 8.371], [9.397, 2.346, 5.425], [8.276, 7.729, 11.794], [0.565, 1.215, 10.353], [4.699, 8.564, 6.644], [6.256, 1.705, 16.584], [9.644, 3.925, 5.827], [10.428, 0.563, 9.046], [2.192, 8.25, 12.139], [8.999, 10.415, 9.564], [4.219, 6.012, 6.963], [7.773, 5.666, 8.058], [6.551, 6.678, 6.038], [0.958, 3.636, 13.703], [4.806, 3.348, 11.18], [10.32, 3.696, 9.984], [0.819, 9.331, 6.871], [1.412, 2.454, 14.706], [2.749, 7.837, 8.386], [1.814, 3.294, 6.305], [7.988, 6.931, 10.397], [2.239, 2.991, 10.901], [7.496, 9.891, 17.546], [5.025, 4.239, 14.951], [2.683, 5.466, 12.192], [6.019, 4.172, 6.693], [0.948, 5.666, 8.644], [7.829, 0.101, 10.701], [6.338, 10.644, 9.981], [9.992, 1.498, 7.792], [9.866, 7.79, 12.173], [1.41, 1.772, 5.895], [4.611, 4.528, 10.081], [2.364, 9.515, 6.42], [7.235, 5.285, 6.548], [10.834, 6.394, 20.998], [2.357, 4.172, 13.098], [0.685, 7.828, 9.963], [0.65, 2.702, 10.951], [6.232, 7.69, 13.98], [4.112, 3.984, 8.611], [5.928, 7.349, 8.558], [10.37, 1.303, 6.211], [6.046, 5.231, 10.019], [0.107, 2.92, 12.469], [1.483, 3.366, 7.903], [7.769, 9.239, 11.624], [4.319, 9.09, 10.923], [8.183, 1.266, 11.726], [3.497, 5.491, 10.788], [8.346, 4.826, 5.432], [7.366, 7.334, 20.475], [3.872, 5.742, 24.404], [10.871, 0.491, 24.401], [9.18, 9.433, 22.134], [7.37, 8.269, 24.214], [5.196, 7.286, 17.998], [10.661, 1.65, 20.475], [4.077, 8.294, 22.102], [5.785, 1.224, 18.935], [10.033, 10.318, 18.409], [5.657, 2.067, 22.354], [10.872, 4.268, 25.79], [3.961, 5.0, 21.644], [9.12, 2.974, 26.161], [8.963, 7.007, 22.59], [2.121, 1.605, 24.683], [8.674, 2.789, 14.67], [5.62, 8.227, 26.169], [3.872, 4.267, 25.786], [3.852, 1.995, 20.431], [5.623, 1.604, 24.684], [8.692, 2.446, 17.472], [2.186, 7.243, 22.596], [9.056, 1.674, 22.558], [3.87, 3.016, 24.2], [7.524, 3.035, 22.062], [1.746, 3.922, 21.308], [2.125, 5.414, 26.22], [3.871, 0.489, 24.398], [9.121, 6.86, 24.701], [2.12, 2.974, 26.154], [5.075, 9.262, 19.689], [9.45, 10.554, 20.456], [9.122, 10.671, 26.217], [10.872, 5.744, 24.408], [7.334, 8.525, 22.139], [10.87, 9.524, 25.796], [3.657, 3.144, 22.035], [3.514, 10.127, 21.56], [5.621, 2.973, 26.156], [10.864, 3.02, 24.202], [10.755, 8.062, 22.09], [5.622, 5.413, 26.219], [10.792, 2.819, 22.097], [10.862, 8.271, 24.215], [9.119, 8.228, 26.176], [2.078, 1.8, 22.597], [7.37, 3.017, 24.201], [1.526, 8.564, 17.373], [9.121, 1.607, 24.686], [8.686, 5.749, 20.924], [5.624, 6.856, 24.697], [7.373, 4.266, 25.789], [5.683, 7.209, 22.608], [6.383, 3.988, 18.26], [0.723, 9.512, 20.792], [5.271, 0.452, 20.845], [3.871, 9.522, 25.793], [7.373, 5.742, 24.406], [2.122, 10.67, 26.214], [9.556, 3.795, 16.025], [5.62, 10.669, 26.215], [2.119, 8.228, 26.168], [9.123, 5.415, 26.221], [6.724, 8.463, 18.949], [2.314, 5.842, 20.891], [7.372, 9.522, 25.795], [3.442, 3.503, 17.479], [2.122, 6.857, 24.698], [7.372, 0.489, 24.401], [3.869, 8.267, 24.212], [5.766, 9.721, 22.371], [9.086, 1.071, 13.658], [4.954, 9.861, 16.536], [3.26, 7.545, 20.362], [0.831, 3.411, 17.194], [1.621, 10.428, 15.803], [3.645, 1.946, 13.036], [2.354, 5.502, 18.851], [9.111, 5.176, 19.02], [5.035, 8.266, 13.112], [7.59, 7.174, 17.647], [6.237, 5.756, 16.972], [9.626, 8.075, 16.446], [2.105, 4.686, 17.267], [3.365, 9.995, 13.494], [7.041, 4.683, 21.222], [2.93, 10.569, 18.594], [10.684, 4.688, 14.591], [0.465, 5.883, 17.067], [9.602, 10.512, 15.542], [5.35, 2.256, 14.406], [4.083, 1.416, 17.561], [7.454, 9.959, 20.355], [10.578, 9.561, 16.842], [2.244, 0.751, 14.339], [2.095, 0.652, 20.409], [0.83, 0.43, 13.275], [3.047, 5.676, 15.889], [3.748, 1.46, 15.455], [6.601, 10.263, 16.028], [8.343, 5.258, 16.436], [9.398, 6.57, 17.807], [7.158, 2.408, 18.386], [9.669, 7.74, 19.104], [9.347, 4.182, 22.02], [7.831, 2.217, 20.111], [5.48, 6.628, 15.014], [6.933, 8.672, 15.059], [3.443, 8.446, 18.447], [6.854, 0.657, 14.372]]}, "run_times": ["melt and quench of 2 cells with the learned potential PET-MAD, 64 runs (183 atoms): 2,363 to 5,221 s each on 4 vCPUs (AMD EPYC, Intel Xeon).", "r²SCAN relaxation in VASP, 128 runs (183 atoms): 1,918 to 6,652 s each on 16 vCPUs (AMD EPYC, Intel Xeon).", "HSE06 single point in VASP, 4 runs (183 atoms): 1,917 to 3,871 s each on 16 vCPUs (AMD EPYC)."]}